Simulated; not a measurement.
{"property": "capture of carriers at a defect's level", "host": "hexagonal La₂O₃", "formula": "La2O3", "space_group": "P-3m1", "defect": "C on a site of La", "symbol": "C_La", "level": "(+4/+3)", "series": ["Capture at the levels of C_La in hexagonal La₂O₃", "Capture at the (+4/+3) level of C_La in hexagonal La₂O₃, alone and with a neighbouring defect", "Capture at the (+4/+3) level of defects on a site of La in hexagonal La₂O₃", "Capture at the (+4/+3) level of C on a cation's site, in several hosts"], "method": "Every value is calculated by DFT, and not measured, in our plane-wave PAW DFT code. Each is under its method's name: the screened hybrid HSE06; DD-r²SCAN, which is r²SCAN with a share of 1/ε∞ = 0.225 of unscreened exact exchange; the middle-range hybrid HISS; or plain r²SCAN, whose gap is too narrow. The cell has 120 sites, on r²SCAN's lattice, with one mean-value k-point and smooth cutoffs centred on 510 eV (HSE06 and HISS) and 540 eV (DD-r²SCAN and r²SCAN). Each charge's start came from a search of many sites, shapes and spins in r²SCAN and HSE06, on an earlier build. HSE06 relaxed those starts. To find two states that a downhill path joins, one charge's structure is then given the other charge and relaxed. Each method relaxed both states at those spins, and followed each along the line through the minima, with closed shells kept unpolarised. Lower electronic states were searched for at both minima's structures, and not at the other points. The points take a looser SCF tolerance than the default, which moved a test's energy by under 0.2 meV. Where the carrier leaves its orbital on the defect, the difference of the two curves is extended as a straight line. Levels have Kumagai and Oba's correction (Phys. Rev. B 89, 195205), and count from that method's own band edges. The ions beyond the cell are added, as a second vibration that a point charge displaces, to the relaxation energies, Huang–Rhys factors, light, barriers and cross-sections. Cross-sections follow Alkauskas, Yan and Van de Walle (Phys. Rev. B 90, 075202), on each method's anharmonic curves. All take HSE06's electron–phonon coupling with the bands within 26 meV of the edge, uncorrected for the cell's charge, and a point charge's Sommerfeld factor at HSE06's harmonic mean mass. That analysis is by our own code. There is no spin–orbit coupling, dispersion term, vibrational entropy or narrowing of the gap by vibrations.", "lab_check": {"result": "This kind missed most of the marks that were set before it was compared with measurements. Only its levels passed. The figures are HSE06's, mostly for Si, Ge and GaN, and no gate oxide or silicon nitride was checked.", "levels": "Passed in HSE06 and DD-r²SCAN, and missed in the other two. 55 of 57 were found, and missed by 0.13 eV on average (10% of the gap), and by up to 0.67. DD-r²SCAN's missed by 0.13, HISS's by 0.18 and r²SCAN's by 0.28. Differences within a host missed by 0.14 eV, which is 90% of their mean size, though those over 0.2 eV had the right sign in 93% of pairs. The only three in oxides (Ga₂O₃ and ZnO) were all about 0.4 eV too shallow (34 to 71% of their depth). HSE06's gaps of GaN and AlN are 8% too narrow, and the other hybrids' 5 to 16% too wide. Oxides' gaps may be further off.", "relaxation_energies": "Missed. 20 were too large by 0.17 eV on average (53% of the measured mean), as an offset and not a factor, and the other hybrids' were larger still. In GaN about 0.07 eV of that comes from how the measured ones are defined. Changes within a host were good to 28%, and those over 0.1 eV had the right sign in 96% of pairs. Ten phonon energies were 37% too low, largely as they leave out the ions beyond the cell.", "light": "Missed. All 16 energies were too low, by 0.45 eV on average (17%; DD-r²SCAN's missed by 12% and HISS's by 11%) and by up to 1.3 in ZnO, though changes over 0.2 eV within a host all had the right sign. Ten widths in GaN were within 11% on average, but their order was unreliable.", "cross_sections": "Missed badly. 30 of 44 got a value. The 16 that release under three times their relaxation energy were off by a median factor of 10, and by up to 10⁵. The other 14 were off by a median factor of about 6,000, and by up to 10¹⁰ or more, nearly all too low, as were all 7 at attractive centres.", "barriers": "Missed. The cross-sections' own had a value for only 11, which missed by 0.02 eV on average, or as much as their size. Of the 16 classical barriers on the curves, 8 were under 0.1 eV, and the rest were 0.12 to 2.3 eV. So a high barrier or a small cross-section here doesn't show that the real capture is slow."}, "known_error": "A random sample, of 69 levels of 25 defects, was repeated in HSE06 in a cell about twice as large, at one k-point. In gaps over 2 eV the levels moved by 0.3% of the gap on average, the relaxation energies by 1.5% of their mean and the barriers by 5% of theirs. In narrower gaps those were 1.3%, 7% and 27%, the last mostly in a few cases. Cross-sections typically moved under twofold, but at worst by over 10⁵ (in Ge). By the later, fuller set of those repeats, about one in nine distances between the minima, and one in seven Huang–Rhys factors, moved by 10% or more. Searching 26 crossings in all coordinates changed their barriers by about 20% of their mean, and lowered 5 by over 0.1 eV. In a small cell, VASP's HSE06 repeated 172 sums of the two relaxation energies to 0.3% of their mean in the wider gaps, and to 0.5% in the narrower. In one more it ended in another electronic state, and was 55% higher. A barrier that rests on an extended curve is rough. Searching 61 defects again, with three times the random moves, found a lower state at 7 of their 183 stable charges (4%).", "definitions": "Q is the mass-weighted distance along the straight line from the higher charge's minimum (x = 0) to the lower's (x = 1). A charge's relaxation energy is its energy at the other's structure above its own minimum. Its phonon energy is from the cell's curvature along Q about that minimum, and its Huang–Rhys factor counts the phonons in its relaxation. A barrier on the curves is the least classical energy at which the two states meet, with the carrier at its band's edge. Tunnelling or a crossing off the line can make a real activation energy far lower, and a repulsive centre's field adds to it. Marcus's is (released − λ)²/4λ, for the mean relaxation energy λ, where the two are within twofold. A capture is inverted if it releases more than the final charge's relaxation energy. Light's energies are vertical ones, between the level and that band's edge. They're given where they lie in the gap and both charges keep the carrier on the defect, and don't show that it glows. A width is at half height, for a Gaussian. It takes one vibration along the line for all those in the cell, and so is narrower than they would give wherever soft and stiff ones both take part. A cross-section is for direct capture by many phonons alone, into one final structure, and is the coefficient over √(3kT/m), with the density-of-states mass. It leaves out capture through excited or hydrogen-like states, other vibrations, Auger capture and light, so a real one can be far larger. The carrier is taken to be in its band, though many oxides trap holes by themselves. A host's atom between the sites, with an empty site beside it, has sometimes just swung aside by about 1 Å, with its bonds whole. A small v is a vacancy.", "notes_with_values_in_HSE06_unless_they_name_another_method": ["In this host HSE06 traps a hole with no defect, about 0.29 eV from its band's edge. So a defect binds one only by as much as its level is deeper than that.", "Some of these results are doubtful; see the notes after them."], "band_gap_eV": {"HSE06": 5.24, "DD-r²SCAN": 6.03, "HISS": 5.89, "r²SCAN": 4.23}, "level_above_valence_band_eV": {"HSE06": 0.37, "DD-r²SCAN": 0.87, "HISS": 0.89, "r²SCAN": -0.2}, "distance_between_the_minima_u½Å": {"HSE06": 3.75, "DD-r²SCAN": 3.72, "HISS": 3.78, "r²SCAN": 2.53}, "longest_move_of_an_atom_Å": {"HSE06": 0.2, "DD-r²SCAN": 0.2, "HISS": 0.21, "r²SCAN": 0.1}, "part_of_each_relaxation_energy_from_ions_beyond_the_cell_eV": 0.31, "states": [{"charge": 4, "net_spin_μB": 3, "structure_in_HSE06": "One O lies between the sites, with 1 C at 1.27 Å, 3 O at 2.21 to 2.72 Å and 3 La at 2.67 to 3.19 Å. One C lies between the sites, with 3 O at 1.27 to 1.30 Å and 2 La at 3.12 to 3.23 Å. A 7-fold site of La is empty, 1.50 Å from the O and 1.18 Å from the C. A 4-fold site of O is empty, 1.00 Å from the O and 2.07 Å from the C. The two empty sites are 2.37 Å apart. Those two atoms are 1.27 Å apart.", "relaxation_is_a_rough_one_from_an_extended_curve_in": "HSE06, DD-r²SCAN and r²SCAN", "relaxation_energy_eV": {"HSE06": 0.97, "DD-r²SCAN": 1.08, "HISS": 1.14, "r²SCAN": 0.48}, "phonon_energy_meV": {"HSE06": 21, "DD-r²SCAN": 22, "HISS": 22, "r²SCAN": 15}, "Huang_Rhys_factor": {"HSE06": 37.0, "DD-r²SCAN": 40.0, "HISS": 43.0, "r²SCAN": 16.0}}, {"charge": 3, "net_spin_μB": 2, "structure_in_HSE06": "One C lies between the sites, with 3 O at 1.27 to 1.31 Å and 2 La at 3.09 to 3.20 Å. A 7-fold site of La is empty, 1.21 Å from the C. Of the host's other atoms, these have drawn apart: O–La from 2.37 to 3.18 Å.", "relaxation_energy_eV": {"HSE06": 1.16, "DD-r²SCAN": 1.2, "HISS": 1.25, "r²SCAN": 0.57}, "phonon_energy_meV": {"HSE06": 24, "DD-r²SCAN": 24, "HISS": 25, "r²SCAN": 22}, "Huang_Rhys_factor": {"HSE06": 41.0, "DD-r²SCAN": 42.0, "HISS": 43.0, "r²SCAN": 17.0}}], "electron_capture": {"reaction": "C_La(+4) + e⁻ → C_La(+3)", "centre": "attractive", "energy_released_eV": {"HSE06": 4.87, "DD-r²SCAN": 5.16, "HISS": 5.0, "r²SCAN": 4.43}, "barrier_rests_on_an_extended_curve_in": "HSE06, DD-r²SCAN, HISS and r²SCAN", "barrier_on_the_curves_eV": {"HSE06": "over 2.5", "DD-r²SCAN": "over 2.5", "HISS": "over 2.5", "r²SCAN": "over 2.5"}, "Marcus's_barrier_eV": {"HSE06": "over 2.5", "DD-r²SCAN": "over 2.5", "HISS": "over 2.5", "r²SCAN": "over 2.5"}, "emitted_light_eV": {"HSE06": 3.71, "DD-r²SCAN": 3.96, "HISS": 3.74, "r²SCAN": 3.86}, "its_width_at_0_K_eV": {"HSE06": 0.45, "DD-r²SCAN": 0.47, "HISS": 0.48, "r²SCAN": 0.37}, "doubts_on_the_cross_section": "In HSE06 the capture releases over three times its relaxation energy, where one vibration gives far too little, and other routes usually take over. The coupling along the line is very weak, as it is where symmetry forbids it, so other vibrations, or a band just past the edge, may carry the capture. An attractive centre often captures much faster through its hydrogen-like states.", "direct_multiphonon_cross_section_at_300_K_cm²": {"HSE06": "under 1e-24", "DD-r²SCAN": "under 1e-24", "HISS": "under 1e-24", "r²SCAN": "under 1e-24"}, "in_HSE06": {"coupling_eV_per_u½Å": 0.0035, "coupling_taken_at": "C_La(+4)", "Sommerfeld_factor_at_300_K": 25.0}}, "hole_capture": {"reaction": "C_La(+3) + h⁺ → C_La(+4)", "centre": "repulsive", "energy_released_eV": {"HSE06": 0.37, "DD-r²SCAN": 0.87, "HISS": 0.89, "r²SCAN": -0.2}, "barrier_rests_on_an_extended_curve_in": "DD-r²SCAN and r²SCAN", "barrier_on_the_curves_eV": {"DD-r²SCAN": 0.01, "HISS": 0.02}, "Marcus's_barrier_eV": {"HSE06": 0.11, "DD-r²SCAN": 0.02, "HISS": 0.02, "r²SCAN": 0.25}, "absorbed_light_that_frees_the_carrier_eV": {"HSE06": 1.52, "DD-r²SCAN": 2.07, "HISS": 2.15, "r²SCAN": 0.37}, "doubts_on_the_cross_section": "A point charge overstates the repulsion of so heavy or weakly screened a carrier.", "direct_multiphonon_cross_section_at_300_K_cm²": {"HSE06": 1.5e-21, "DD-r²SCAN": 6.8e-20, "HISS": 6e-20, "r²SCAN": 1.4e-24}, "its_range_among_the_hybrids_in_decades": 1.7, "in_HSE06": {"coupling_eV_per_u½Å": 0.0078, "coupling_taken_at": "C_La(+4)", "Sommerfeld_factor_at_300_K": 3.3e-05, "coefficient_at_300_K_cm³_per_s": 1.2e-14, "cross_section_cm²": {"150 K": 8.4e-24, "450 K": 1.7e-20}, "its_activation_energy_near_300_K_eV": 0.17}}, "agreement_between_methods": {"the_level_lies": {"in the gap's lower half": "HSE06, DD-r²SCAN and HISS", "outside the gap": "r²SCAN"}, "the_lower_barrier_on_the_curves_is": {"the hole's": "HSE06, DD-r²SCAN, HISS and r²SCAN"}, "the_electron's_capture_is": {"inverted": "HSE06, DD-r²SCAN, HISS and r²SCAN"}, "the_hole's_capture_is": {"not inverted": "HSE06, DD-r²SCAN, HISS and r²SCAN"}, "range_of_λ_among_the_hybrids_as_percent_of_its_mean": 12}, "atoms_in_HSE06": {"orbital_that_takes_the_carrier": "By Löwdin's projections at x = 0.5 and one k-point, which can make like atoms differ, it has 74% on O10 (mostly p) and 5% on La7 (mostly d), and 8% on the half of the atoms that is furthest from the defect.", "bonds_and_near_distances_that_change_most_Å_from_+4_to_+3": ["O10–La7 2.704 → 2.421", "O10–La6 2.751 → 2.593", "O13–La7 2.309 → 2.425", "O10–La5 2.792 → 2.694", "La7–O14 2.644 → 2.732", "O12–La6 2.322 → 2.399"], "columns": "atom | place at x = 0, in Å from the defect's middle | move to x = 1, in Å | moments at x = 0 and 1, in μB | Bader charges likewise", "nearest_atoms": ["O1 | 0.42 0.09 0.15 | 0.00 0.01 -0.02 | 0.05 0.05 | -1.31 -1.31", "C1 | -0.40 -0.67 -0.45 | 0.02 0.01 -0.04 | 0.00 0.00 | 2.36 2.36", "O2 | -0.75 -1.83 -0.03 | 0.06 -0.01 -0.07 | 0.02 0.01 | -1.33 -1.33", "O3 | -0.83 -0.31 -1.63 | -0.01 0.03 -0.02 | 0.01 0.00 | -1.34 -1.34", "La1 | 1.01 3.19 0.51 | -0.01 0.02 0.00 | 0.01 0.01 | 2.16 2.15", "La2 | 3.04 -0.31 0.52 | 0.00 0.00 0.00 | 0.00 0.01 | 2.16 2.16", "O4 | -3.08 0.94 -0.20 | -0.02 0.03 -0.03 | 0.04 0.02 | -1.34 -1.35", "La3 | 1.07 0.89 -2.87 | -0.01 0.02 -0.01 | 0.00 0.00 | 2.15 2.14", "O5 | 1.01 3.00 -1.84 | -0.01 0.01 0.00 | 0.00 0.00 | -1.40 -1.40", "O6 | 1.16 -1.57 2.17 | -0.02 0.00 -0.01 | 0.83 0.83 | -0.85 -0.85", "O7 | 2.88 -0.21 -1.86 | -0.01 0.00 -0.01 | 0.00 0.00 | -1.40 -1.40", "O8 | 2.70 1.83 1.83 | -0.01 0.00 -0.03 | 0.00 0.00 | -1.46 -1.46", "O9 | -0.97 2.13 2.09 | -0.03 -0.01 -0.02 | 0.85 0.85 | -0.85 -0.85", "O10 | -3.08 -1.50 2.09 | -0.15 -0.12 0.06 | 0.85 0.00 | -0.85 -1.44", "La4 | -1.01 -2.58 3.53 | -0.10 0.03 -0.05 | 0.01 0.00 | 2.17 2.17", "La5 | -4.93 -0.24 0.42 | 0.07 -0.06 0.04 | 0.01 0.00 | 2.14 2.15", "La6 | -2.99 -3.74 0.49 | -0.02 0.08 0.06 | 0.01 0.00 | 2.16 2.16", "O11 | -3.02 -3.63 4.15 | 0.01 -0.09 0.08 | 0.02 0.00 | -1.38 -1.39", "La7 | -5.07 -2.60 3.55 | 0.10 0.04 -0.01 | 0.03 0.00 | 2.15 2.15", "O12 | -2.95 -5.96 -0.19 | 0.00 0.01 0.02 | 0.00 0.00 | -1.38 -1.39", "O13 | -6.99 -3.76 4.13 | -0.01 -0.01 0.01 | 0.02 0.00 | -1.38 -1.40", "O14 | -6.92 -1.47 2.03 | -0.04 0.01 -0.01 | 0.00 0.00 | -1.46 -1.46"]}, "curves_in_HSE06": {"columns": "x | Q in u½Å | the cell's energy in eV above its own minimum, of C_La(+4) | of C_La(+3). Brackets mark a point that the curve leaves out, as one charge's electrons are changing their state there or before it, and a dash one that wasn't obtained.", "points": ["-1.87 | -7.03 | 2.602 | –", "-1.38 | -5.17 | 1.402 | –", "-0.91 | -3.40 | 0.602 | –", "-0.45 | -1.67 | 0.145 | (1.038)", "0.00 | 0.00 | 0.000 | 0.849", "0.25 | 0.94 | 0.044 | 0.490", "0.50 | 1.87 | 0.174 | 0.223", "0.75 | 2.81 | 0.375 | 0.057", "1.00 | 3.75 | (0.600) | 0.000", "1.39 | 5.22 | (0.792) | 0.152", "1.78 | 6.66 | – | 0.618", "2.15 | 8.05 | – | 1.422", "2.52 | 9.44 | – | 2.627"]}, "host_crystal": {"primitive_cell_Å": ["3.9352 0.0000 0.0000", "-1.9676 3.4080 0.0000", "0.0000 0.0000 6.1270"], "supercell_matrix": [[2, 4, 0], [2, -2, 0], [-1, -2, -2]], "nearest_image_Å": 13.6, "means_over_directions_in_r²SCAN": {"optical_permittivity": 4.45, "static_permittivity": 26.2, "mean_longitudinal_optical_phonon_meV": 64}, "masses_of_one_band_and_valley_in_HSE06": {"electron": {"density_of_states": 1.0, "harmonic_mean": 1.0}, "hole": {"density_of_states": 2.3, "harmonic_mean": 1.9}}}, "notes_on_the_results": {"notes_with_values_in_HSE06_unless_they_name_another_method": ["In C_La(+4), C has left its site.", "The search for starts, in HSE06 or r²SCAN, met a state well under its own lowest C_La(+4), at this charge or another, in which the host had rearranged further or another defect had formed. That state wasn't taken as a start.", "In the search for starts C_La(+4) had another spin within 0.1 eV, so its spin is undecided.", "This C_La(+3) lies 0.04 eV above the lowest that was found at that charge. The level between the two charges' lowest states is at 0.33 eV from the valence band's edge.", "In C_La(+3), C has left its site.", "The search for starts, in HSE06 or r²SCAN, met a state well under its own lowest C_La(+3), at this charge or another, in which the host had rearranged further or another defect had formed. That state wasn't taken as a start.", "In r²SCAN the level lies outside the gap, so one of the two charges would give up its carrier to a band.", "With no defect, this host traps two holes in HSE06 as an O–O bond, and this level is little deeper than that, if at all. "]}, "run_times": ["HSE06 relaxation and search for lower electronic states in our DFT code, 3 runs (120 atoms): 38 to 43 s each on one H100.", "HSE06 in our DFT code: both charges' relaxations, the points of both curves, and the searches for lower electronic states (120 atoms): 258 s on one H100.", "HSE06 relaxation of the perfect supercell, and band edges in the primitive cell, in our DFT code (120 atoms): 19 s on one H200.", "HSE06 electron–phonon couplings with the band edges in our DFT code (120 atoms): 159 s on one H100.", "DD-r²SCAN in our DFT code: both charges' relaxations, the points of both curves, and the searches for lower electronic states (120 atoms): 341 s on one H100.", "DD-r²SCAN relaxation of the perfect supercell, and band edges in the primitive cell, in our DFT code (120 atoms): 19 s on one H200.", "HISS in our DFT code: both charges' relaxations, the points of both curves, and the searches for lower electronic states (120 atoms): 319 s on one H100.", "HISS relaxation of the perfect supercell, and band edges in the primitive cell, in our DFT code (120 atoms): 31 s on one H200.", "r²SCAN in our DFT code: both charges' relaxations, the points of both curves, and the searches for lower electronic states (120 atoms): 1,602 s on 32 vCPUs (AMD EPYC 9755).", "r²SCAN relaxation of the perfect supercell, and band edges in the primitive cell, in our DFT code (120 atoms): 18 s on 32 vCPUs (AMD EPYC)."]}